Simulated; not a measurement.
{"formula": "GeVTe4", "space_group": "Cmc2_1", "property": "Bader charges", "method": {"name": "r²SCAN+rVV10, with Bader's analysis of the density", "program": "our DFT code", "known_error": "In our tests on over 100 crystals, our DFT code's and VASP's mean charges of an element differed by 0.01 e in the median, and by about 0.3 e at most, in perchlorates, where our DFT code's match a calculation with all the electrons."}, "notes": ["Sites are numbered by element in the order of the structure's list, and are given only where an element's atoms differ by 0.05 e or more.", "A Bader charge is not an oxidation state: in a salt it's usually smaller, and in an alloy it also counts how the atoms share the space.", "Our own script averages the atoms' charges, and gives any maximum of the density on a bond between two like atoms of a non-metal or metalloid to those atoms.", "The values leave out spin–orbit coupling.", "The remaining notes are on the crystal's structure and ground state.", "Without a U, the gap in r²SCAN+rVV10 of a compound with moments on an open d shell can be several times too narrow.", "r²SCAN+rVV10 can choose the wrong magnetic order, or give one to a crystal that really has none."], "values": {"mean_charges_e": {"Ge": 0.24, "V": 1.16, "Te": -0.35}, "charges_of_unlike_sites_e": {"Te1": -0.25, "Te2": -0.26, "Te3": -0.54, "Te4": -0.34}, "mean_basin_volumes_Å3": {"Ge": 18.5, "V": 11.7, "Te": 34.4}}, "structure": {"cell": {"a": 3.937, "b": 15.878, "c": 10.725}, "sites": [["Ge", "4a", 0, 0.2319, 0], ["V", "4a", 0, 0.3432, 0.1836], ["Te", "4a", 0, 0.0273, 0.7183], ["Te", "4a", 0, 0.1067, 0.4988], ["Te", "4a", 0, 0.2733, 0.7563], ["Te", "4a", 0, 0.3781, 0.4538]], "relaxed_in": "r²SCAN+rVV10", "starting_structure": "a calculated one from the Open Quantum Materials Database"}, "ground_state": {"method": "r²SCAN+rVV10", "program": "our DFT code", "energy_above_hull_meV_per_atom": 64, "magnetic_order": "antiferromagnetic"}, "run_times": {"this_property": ["Our DFT code, r²SCAN+rVV10 single point with Bader charges (24 atoms, 160 k-points, spin-polarised): 4.7 min on 16 vCPUs (AMD EPYC)."]}}